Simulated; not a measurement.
{"formula": "Ag2SnTeS2", "space_group": "Imm2", "property": "phonon spectrum", "method": {"name": "harmonic phonons by finite displacements in r²SCAN+rVV10", "program": "Our DFT code for the forces and phonopy 4.13 for the interpolation, with our own scripts for the force constants and sums", "known_error": "In our tests of r²SCAN, 11 of 136 crystals with a measured structure had an imaginary mode, and in 7 crystals whose lowest mode was at 20i to 73i cm⁻¹, VASP's lay within 9 cm⁻¹ of it."}, "notes": ["The force constants are from frozen waves at 12 distinct wavevectors, on a superlattice that is at least 12 Å across.", "The LO–TO splitting is from Born charges and ε∞ found by perturbation theory in our DFT code with r²SCAN.", "The optical frequencies at Γ are without the shift of the longitudinal modes.", "The zone's boundary is listed only where a wave doubles the cell.", "The dispersion's lines are in the reciprocal axes of the conventional cell, and run from Γ up to the wave that doubles the primitive cell. A point with * is interpolated, which is least sure for the lowest branches, and can make a real mode imaginary. At ζ = 0 the longitudinal modes have their shift for that direction.", "A negative frequency is an imaginary one.", "Wavevectors q are in the reciprocal axes of the conventional cell. After ≡ comes the shortest equivalent one.", "The values leave out spin–orbit coupling.", "The remaining notes are on the crystal's structure and ground state.", "r²SCAN+rVV10 puts Cu's and Ag's filled d levels too high, so such a compound's gap is typically 0.6 to 1.1 eV too narrow, and can close."], "caution": "Some of these results are doubtful; see the notes after them.", "structure": {"cell": {"a": 4.295, "b": 12.346, "c": 6.053}, "sites": [["Ag", "4d", 0, 0.3155, 0], ["Sn", "2a", 0, 0, 0.0825], ["Te", "2b", 0, 0.5, 0.284], ["S", "4d", 0, 0.1661, 0.286]], "relaxed_in": "r²SCAN+rVV10", "starting_structure": "a calculated one, made by putting other elements into a structure from the Materials Project or the Crystallography Open Database and relaxing it with the learned potential PET-OMat"}, "values": {"has_imaginary_modes": true, "most_imaginary_frequency_cm-1": -10, "most_imaginary_at": "q = (1/2, 0, 0)", "highest_frequency_cm-1": 368, "optical_frequencies_at_gamma_cm-1": [23, 39, 46, 55, 82, 97, 122, 159, 173, 212, 212, 222, 236, 337, 351], "highest_longitudinal_frequency_at_gamma_cm-1": 368, "frequencies_at_zone_boundary_cm-1": {"q = (1/2, 1/2, 0)": [-3, 26, 42, 47, 54, 55, 95, 103, 107, 118, 161, 171, 217, 231, 253, 261, 334, 356], "q = (0, 0, 1) ≡ (0, 1, 0)": [15, 24, 30, 38, 40, 41, 78, 87, 91, 108, 159, 174, 215, 217, 226, 234, 336, 367], "q = (1/2, 0, 1/2)": [20, 25, 25, 47, 57, 58, 95, 102, 104, 114, 162, 172, 220, 229, 255, 256, 332, 356], "q = (0, 1/2, 1/2)": [22, 26, 26, 36, 44, 51, 72, 83, 99, 115, 159, 171, 212, 222, 227, 231, 342, 358]}, "dispersion_cm-1": {"(ζ, 0, 0)": {"ζ = 0": [0, 0, 0, 23, 39, 46, 55, 82, 97, 122, 172, 173, 212, 222, 227, 236, 337, 351], "ζ = 1/4*": [8, 27, 30, 50, 51, 54, 70, 92, 102, 122, 160, 174, 213, 228, 245, 249, 336, 352], "ζ = 5/12*": [-11, 31, 38, 49, 54, 54, 91, 100, 105, 121, 160, 172, 216, 231, 255, 258, 335, 354], "ζ = 1/2": [-10, 31, 36, 47, 54, 55, 95, 103, 106, 119, 161, 171, 217, 231, 253, 261, 334, 355], "ζ = 3/4*": [17, 31, 34, 39, 48, 59, 86, 99, 101, 107, 159, 172, 218, 227, 235, 251, 332, 362], "ζ = 1": [15, 24, 30, 38, 40, 41, 78, 87, 91, 108, 159, 174, 215, 217, 226, 234, 336, 367]}, "(0, ζ, 0)": {"ζ = 0": [0, 0, 0, 23, 41, 46, 55, 82, 100, 122, 159, 173, 212, 218, 222, 236, 337, 368], "ζ = 1/4*": [6, 12, 23, 23, 41, 45, 55, 82, 100, 120, 159, 173, 213, 217, 223, 235, 337, 368], "ζ = 1/2": [11, 24, 25, 32, 43, 45, 57, 83, 99, 116, 159, 174, 214, 217, 225, 235, 336, 368], "ζ = 3/4*": [14, 27, 28, 33, 40, 45, 71, 84, 96, 111, 159, 174, 215, 217, 225, 234, 336, 367], "ζ = 1": [15, 24, 30, 38, 40, 41, 78, 87, 91, 108, 159, 174, 215, 217, 226, 234, 336, 367]}, "(0, 0, ζ)": {"ζ = 0": [0, 0, 0, 23, 39, 46, 55, 83, 97, 122, 159, 174, 212, 212, 236, 236, 345, 351], "ζ = 1/4*": [19, 19, 23, 41, 44, 44, 53, 83, 96, 121, 159, 172, 210, 217, 231, 237, 345, 352], "ζ = 1/2": [22, 24, 25, 42, 43, 44, 72, 85, 96, 117, 159, 171, 211, 222, 227, 232, 342, 356], "ζ = 3/4*": [16, 24, 29, 35, 38, 42, 77, 92, 95, 111, 159, 173, 215, 217, 227, 233, 338, 363], "ζ = 1": [15, 24, 30, 38, 40, 41, 78, 87, 91, 108, 159, 174, 215, 217, 226, 234, 336, 367]}}, "density_of_states": {"bin_width_cm-1": 20, "percent_of_modes": [4, 14, 16, 2, 9, 10, 0, 3, 8, 0, 6, 10, 6, 0, 0, 0, 5, 5, 1], "percent_imaginary": 0.2}, "mean_frequency_cm-1": null, "zero_point_energy_meV_per_atom": null, "vibrational_entropy_J_per_K_mol_atoms": null, "isochoric_heat_capacity_J_per_K_mol_atoms": null}, "ground_state": {"method": "r²SCAN+rVV10", "program": "our DFT code", "energy_above_hull_meV_per_atom": 67, "magnetic_order": "none"}, "notes_on_the_results": {"notes": ["There are imaginary modes at 2 of the 12 wavevectors that were calculated. The lowest calculated mode is 10i cm⁻¹ at q = (1/2, 0, 0). It has 74% of its kinetic energy on Ag and 20% on Te. Ag moves furthest. So the crystal would probably distort at 0 K, unless zero-point motion prevents it. Heat can make such a structure stable, which harmonic phonons can't show.", "The sums over the modes don't count as values, since they need every mode to be real. With every imaginary mode, which is 0.2% of all, taken as a real one of the same size, the sums over the zone give a mean frequency of 143 cm⁻¹, a zero-point energy of 26.5 meV per atom, and at 298 K an entropy of 43.5 and a heat capacity of 23.6 J/(K·mol of atoms). The lowest gap in the spectrum runs from 122 to 157 cm⁻¹."]}, "run_times": {"this_property": ["Our DFT code, r²SCAN+rVV10 single point (6 atoms, 384 k-points): 33 s on 4 vCPUs (AMD EPYC).", "Our DFT code, r²SCAN+rVV10 single point, 30 runs: from 13 s (6 atoms, 384 k-points) to 30 s (12 atoms, 192 k-points) on 16 vCPUs (AMD EPYC), summing to 11 min.", "Our DFT code, r²SCAN+rVV10 single point, 77 runs: from 20 s (12 atoms, 192 k-points) to 2.9 min (24 atoms, 96 k-points) on 16 vCPUs, summing to 92 min.", "Our DFT code, r²SCAN DFPT permittivity and Born charges with their ground state (6 atoms, 243 k-points, further k-points of its own for the field's response): 52 s on 16 vCPUs (AMD EPYC).", "phonopy, phonon spectrum and thermal properties from given force constants (6 atoms): 2 s on 4 vCPUs (Intel Xeon).", "phonopy, phonon density of states from given force constants (6 atoms): 3 s on 4 vCPUs (Intel Xeon).", "phonopy, phonon dispersion from given force constants (6 atoms): 2 s on 4 vCPUs (Intel Xeon).", "Together these used 28 vCPU-hours."]}}